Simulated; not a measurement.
{"formula": "SrSn2Se4", "space_group": "Cmcm", "property": "plasma frequency and Fermi velocity", "method": {"name": "r²SCAN+rVV10", "program": "The DFT code and BoltzTraP2 26.3.1", "known_error": "In our tests on 28 metals, its plasma frequencies missed the measured ones by 13% in the median and were mostly too high, most of all in the magnets Fe and FeSn, at 1.7 and 2.6 times the measured."}, "notes": ["BoltzTraP2 interpolated the bands from 1776 irreducible k-points. The sums over the Fermi surface are at 300 K, without spin–orbit coupling. The plasma frequency is Drude's, unscreened. All electrons are taken to have one mean free path λ, which isn't calculated. Correlations that make electrons heavier are left out."], "caution": "Some of these results are doubtful; see the notes after them.", "values": {"plasma_frequency_eV": 1.48, "rms_fermi_velocity_1e5_m_per_s": 3.15, "resistivity_times_mean_free_path_1e-16_ohm_m2": 77.7, "lowest_plasma_frequency_eV": 0.72, "highest_plasma_frequency_eV": 1.84, "resistivity_times_mean_free_path_along_best_axis_1e-16_ohm_m2": 51.1, "resistivity_times_mean_free_path_along_worst_axis_1e-16_ohm_m2": 264}, "structure": {"cell": {"a": 4.146, "b": 13.097, "c": 13.898}, "sites": [["Sr", "4c", 0, 0.1065, 0.25], ["Sn", "8f", 0, 0.3675, 0.0653], ["Se", "4a", 0, 0, 0], ["Se", "4c", 0, 0.4339, 0.25], ["Se", "8f", 0, 0.2731, 0.6128]], "relaxed_in": "r²SCAN+rVV10", "starting_structure": "a calculated one from the Alexandria database"}, "ground_state": {"method": "r²SCAN+rVV10", "program": "dft", "energy_above_hull_meV_per_atom": 50, "magnetic_order": "none"}, "notes_on_the_results": {"notes": ["The plasma frequency is 1.84 eV along c, 1.63 along a and 0.72 along b, with a root mean square of 1.48. On their own k-mesh, these sums have 0.23 states per eV and atom at the Fermi level.", "The resistivity times λ is 51.1 × 10⁻¹⁶ Ω m² along c, 65.5 along a and 264 along b, with a harmonic mean of 77.7.", "In this method it has few carriers, whose number rests on a slight overlap of the bands, so these figures are only rough."]}, "run_times": {"this_property": ["r²SCAN+rVV10 single point with band energies, 10 runs (14 atoms, 180 k-points): from 17 s (bands at 50 k-points) to 1.7 min (bands at 888 k-points) on 16 vCPUs (Intel Xeon), summing to 9.2 min.", "BoltzTraP2, band interpolation and Boltzmann transport, 5 runs (14 atoms, 4 bands): from 2 s (114 irreducible k-points) to 15 s (1,776 irreducible k-points) on 4 vCPUs (AMD EPYC), summing to 29 s.", "Together these used 2.5 vCPU-hours."]}}